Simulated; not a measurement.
{"formula": "Na5WO4N", "space_group": "Cmc2_1", "property": "spin–orbit splittings at the band edges", "method": {"name": "r²SCAN with spin–orbit coupling", "program": "dft", "known_error": "In our tests on 11 semiconductors with no atom heavier than tellurium, r²SCAN's split-off energies were typically 5% under the measured ones (in Carrier and Wei, arXiv:cond-mat/0403409), while its gaps are usually too narrow, and its spin splittings have had only one test against measurement (Sakano et al., arXiv:1205.3005)."}, "notes": ["The bands, and so the gap, were made self-consistent with spin–orbit coupling, with no atom moved.", "Coordinates of k are in the reciprocal axes of the conventional cell.", "The remaining notes are on the crystal's structure and ground state.", "In a wide-gap oxide of Ti, V, Nb, Ta, Mo or W, the gap in r²SCAN is typically 0 to 15% below the measured edge of absorption, by our tests."], "structure": {"cell": {"a": 9.808, "b": 5.758, "c": 10.557}, "sites": [["Na", "4a", 0, 0.0878, 0], ["Na", "8b", 0.1848, 0.1511, 0.2308], ["Na", "8b", 0.1919, 0.4816, 0.4799], ["W", "4a", 0, 0.2906, 0.7156], ["O", "8b", 0.1354, 0.2221, 0.8459], ["O", "8b", 0.1366, 0.1691, 0.6012], ["N", "4a", 0, 0.4057, 0.1859]], "relaxed_in": "r²SCAN", "starting_structure": "a calculated one from the Materials Project"}, "values": {"r²SCAN_gap_without_the_coupling_eV": 3.72, "r²SCAN_gap_with_the_coupling_eV": 3.71, "valence_top_at": "Γ", "conduction_bottom_at": "zone-boundary point k = (1, 0, 0)", "valence_spin_splitting_meV": 0, "valence_spin_splitting_coefficient_α_eV_Å": "under 0.05", "conduction_spin_splitting_meV": 0, "conduction_spin_splitting_coefficient_α_eV_Å": "under 0.05"}, "ground_state": {"method": "r²SCAN", "program": "dft", "energy_above_hull_meV_per_atom": 0, "magnetic_order": "none"}, "notes_on_the_results": {"notes": ["Without the coupling, neither edge is a threefold level that lies clear of the other bands, so no split-off energy is given.", "Spins at the valence edge: the band's two branches lie within 1 meV of each other. Near Γ they have no splitting that is linear in k, or one with a coefficient under 0.05 eV Å. The fit gives about 0.009, which is too small to be resolved here.", "Spins at the conduction edge: the band's two branches lie within 1 meV of each other. Near the zone-boundary point k = (1, 0, 0) they have no splitting that is linear in k, or one with a coefficient under 0.05 eV Å. The fit gives about 0.009, which is too small to be resolved here."]}, "run_times": {"this_property": ["r²SCAN+SOC single point with band energies (22 atoms, 32 k-points, with a search for the band edges over many further k-points): 63 s on 16 vCPUs (AMD EPYC)."]}}